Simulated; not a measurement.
{"formula": "YVO4", "space_group": "I4_1/a", "property": "electronic permittivity and Born charges", "method": {"name": "HSE06 perturbation theory, with the ions held, on the structure from r²SCAN", "program": "dft", "known_error": "In our tests of HSE06 on 19 crystals without moments, the electronic permittivity was typically 2% from the measured one, and at worst 35% too low."}, "notes": ["The indices and the reflectance, at normal incidence, hold well below the gap and above the vibrations, and the polarisability is by Clausius and Mossotti's relation. A single permittivity is a mean over directions, and the single index and the reflectance follow from the mean electronic permittivity. The principal indices are listed lowest first, and the birefringence is their spread.", "Tensors have x along a and y in the plane of a and b, and a Born tensor is that of the atom at its site's listed position, with a row for each direction of the field.", "The structure's stability wasn't tested in HSE06.", "The remaining notes are on the crystal's structure and ground state.", "A real form can lie above another if it is made at high pressure or temperature. DFT can also misrank two forms, as r²SCAN puts rutile above anatase, and hcp Co above bcc.", "In our tests on thirteen oxides of pentavalent V, the gap in r²SCAN was from 13% narrower than the measured one to 30% wider, and more often wider."], "structure": {"origin_choice": 2, "cell": {"a": 5.028, "c": 11.203}, "sites": [["Y", "4a", 0, 0.25, 0.125], ["V", "4b", 0, 0.25, 0.625], ["O", "16f", 0.1446, 0.0034, 0.2946]], "relaxed_in": "r²SCAN", "starting_structure": "a calculated one from the Open Quantum Materials Database"}, "values": {"electronic_permittivity": 4.33, "refractive_index": 2.08, "principal_refractive_indices": [2.026, 2.109, 2.109], "birefringence": 0.083, "reflectance_below_the_gap": 0.123, "electronic_polarisability_Å3_per_formula_unit": 8.89, "electronic_permittivity_tensor": [[4.45, 0, 0], [0, 4.45, 0], [0, 0, 4.1]], "born_charges_e": [{"site": "Y", "mean": 4.46, "tensor": [[4.58, 0.18, 0], [-0.18, 4.58, 0], [0, 0, 4.22]]}, {"site": "V", "mean": 4.53, "tensor": [[4.71, -0.28, 0], [0.28, 4.71, 0], [0, 0, 4.16]]}, {"site": "O", "mean": -2.25, "tensor": [[-1.86, -0.96, 0.43], [-1.01, -2.79, 0.94], [0.34, 0.98, -2.09]]}]}, "measured": ["Measured on YVO4 (tetragonal, I41/amd): refractive index 2.1 (single crystal, average index).", "Measured on YVO4 (zircon type, I41/amd): refractive index 1.98 (at 589 nm, synthetic).", "Measured on YVO4 (I41/amd): size of the birefringence 0.2225 (single crystal, at 633 nm, 298 K).", "Measured on YVO4 (I41/amd): size of the birefringence 0.2268 (single crystal, at 589 nm, positive uniaxial).", "Measured on YVO4 (tetragonal, I41/amd): size of the birefringence 0.23 (single crystal, at 589 nm)."], "ground_state": {"method": "r²SCAN", "program": "dft", "energy_above_hull_meV_per_atom": 24, "magnetic_order": "none"}, "notes_on_the_results": {"notes": ["The remaining notes are on the crystal's structure and ground state.", "The crystal's relaxation began in space group C2/c with 12 atoms in the primitive cell, and ended within 0.03 Å of the higher symmetry of space group I4_1/a.", "The crystal lies 24 meV per atom above another structure of this formula, a measured one (COD 9009764) in space group I4_1/amd."]}, "run_times": {"this_property": ["HSE06 single point (12 atoms, 16 k-points): 5 s on 16 vCPUs (AMD EPYC).", "HSE06 DFPT permittivity and Born charges with their ground state (12 atoms, 16 k-points, further k-points of its own for the field's response): 22 s on 16 vCPUs (AMD EPYC).", "Together these used 7.2 vCPU-minutes."]}}